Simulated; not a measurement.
{"formula": "Ho3Mn3Ga2Si", "space_group": "P-62m", "property": "phonon spectrum", "method": {"name": "harmonic phonons by finite displacements in r²SCAN", "program": "Our DFT code for the forces and phonopy 4.13 for the interpolation, with our own scripts for the force constants and sums", "known_error": "In our tests on crystals that r²SCAN makes magnetic metals, the highest optical frequency at Γ, without any longitudinal shift, was typically 4% from the measured one and at worst 19% (12 crystals), but it gave a stable ferromagnet (hcp Co) a large imaginary mode in two programs."}, "notes": ["The force constants are from frozen waves at 12 distinct wavevectors, on a superlattice that is at least 14 Å across.", "The k-mesh stands for a supercell 42 Å across, and not the 48 or more that we aim at in a metal, to keep within our limits on one calculation's memory and time.", "Its magnetic state has less symmetry than its space group, as has any distortion that comes with it, which can split modes, and where it makes two kinds of one named point, the softer is listed.", "The electrons are smeared by 0.15 eV, which weakens any anomaly that comes from the Fermi surface.", "The sums over the modes are given whether or not the crystal survives to each temperature, and leave out anharmonicity, thermal expansion, the electrons' part and the spins' part.", "The sums also lack the part of the 4f electrons that are held in the core.", "The k-points can move a metal's low modes far: in our tests a denser mesh raised one by half in one metal, and made a large imaginary one real in another.", "An instability that the Fermi surface causes between the calculated wavevectors could be missed, as could a weak one to a uniform strain.", "The Debye temperature is that of a Debye spectrum with the same mean frequency, and can lie far from the usual one, which rests on the sound waves.", "The dispersion's lines are in the reciprocal axes of the conventional cell, and run from Γ up to the wave that doubles the primitive cell. A point with * is interpolated, which is least sure for the lowest branches, and can make a real mode imaginary. The moments make some equivalent directions unlike. Each line is only one of those, and its indices don't say which.", "Our tests of these vibrations against measurement had no crystal with a partly filled 4f shell in the core.", "The remaining notes are on the crystal's structure and ground state.", "A real form can lie above another if it is made at high pressure or temperature. DFT can also misrank two forms, as r²SCAN puts rutile above anatase, and hcp Co above bcc.", "Ho is calculated as trivalent, with its 4f electrons held in the core, so their moment and levels are left out. Its PAW file is pslibrary's, regenerated with an added f projector that was set by agreement with VASP.", "r²SCAN can give a metal moments that are too large, or that the real one lacks, and can choose the wrong order.", "r²SCAN's large moments on Mn made several metals' volumes over 5% too large in our tests."], "caution": "The crystal's structure or ground state is in some doubt; see the notes after the results.", "values": {"has_imaginary_modes": false, "highest_frequency_cm-1": 302, "optical_frequencies_at_gamma_cm-1": [85, 88, 93, 102, 103, 116, 124, 138, 139, 145, 151, 155, 158, 165, 167, 173, 178, 179, 181, 182, 190, 250, 265, 302], "frequencies_at_zone_boundary_cm-1": {"M": [35, 64, 72, 78, 81, 93, 94, 102, 105, 118, 136, 136, 144, 147, 160, 163, 166, 167, 170, 174, 176, 177, 183, 195, 249, 267, 302], "L": [57, 76, 82, 84, 93, 97, 98, 101, 107, 132, 134, 140, 145, 148, 153, 155, 156, 168, 172, 175, 180, 182, 184, 187, 265, 277, 298], "A": [71, 76, 86, 92, 94, 98, 103, 105, 117, 122, 123, 135, 140, 148, 155, 155, 156, 167, 169, 174, 179, 183, 186, 187, 264, 274, 296]}, "dispersion_cm-1": {"(ζ, 0, 0)": {"ζ = 0": [0, 0, 0, 85, 88, 93, 102, 103, 116, 124, 138, 139, 145, 151, 155, 158, 165, 167, 173, 178, 179, 181, 182, 190, 250, 265, 302], "ζ = 1/4*": [34, 42, 52, 75, 82, 96, 101, 102, 115, 120, 135, 138, 144, 152, 159, 160, 165, 167, 169, 173, 178, 179, 186, 192, 252, 267, 302], "ζ = 1/2": [50, 67, 72, 75, 81, 90, 94, 101, 114, 116, 134, 137, 145, 150, 156, 163, 165, 166, 168, 173, 176, 179, 187, 193, 253, 269, 302]}, "(ζ, ζ, 0)": {"ζ = 0": [0, 0, 0, 85, 88, 93, 102, 103, 116, 124, 138, 139, 145, 151, 155, 158, 165, 167, 173, 178, 179, 181, 182, 190, 250, 265, 302], "ζ = 1/3*": [58, 61, 68, 79, 81, 96, 97, 103, 105, 117, 132, 137, 145, 150, 155, 163, 164, 166, 168, 176, 176, 180, 184, 194, 251, 269, 302], "ζ = 1/2": [48, 64, 72, 75, 81, 91, 93, 101, 116, 118, 134, 138, 143, 149, 155, 163, 164, 165, 168, 176, 177, 178, 187, 194, 250, 270, 302]}, "(0, 0, ζ)": {"ζ = 0": [0, 0, 0, 85, 88, 93, 102, 103, 116, 124, 138, 139, 145, 151, 155, 158, 165, 167, 173, 178, 179, 181, 182, 190, 250, 265, 302], "ζ = 1/4": [60, 61, 77, 84, 87, 92, 94, 98, 105, 132, 134, 135, 144, 148, 155, 156, 159, 171, 173, 176, 180, 182, 184, 188, 258, 272, 298], "ζ = 1/2": [71, 76, 86, 92, 94, 98, 103, 105, 117, 122, 123, 135, 140, 148, 155, 155, 156, 167, 169, 174, 179, 183, 186, 187, 264, 274, 296]}}, "density_of_states": {"bin_width_cm-1": 20, "percent_of_modes": [0, 1, 3, 9, 12, 9, 10, 15, 19, 11, 0, 0, 2, 5, 2, 1]}, "mean_frequency_cm-1": 148, "mean_frequency_by_element_cm-1": {"Ho": 100, "Mn": 156, "Ga": 156, "Si": 253}, "debye_temperature_of_the_mean_frequency_K": 284, "widest_gap_cm-1": 54, "branch_groups": [{"branches": 24, "range_cm-1": [0, 195], "kinetic_energy_percent": {"Ho": 37, "Mn": 36, "Ga": 25}}, {"branches": 2, "range_cm-1": [249, 278], "kinetic_energy_percent": {"Si": 85, "Mn": 11}}, {"branches": 1, "range_cm-1": [296, 302], "kinetic_energy_percent": {"Si": 85, "Mn": 15}}], "zero_point_energy_meV_per_atom": 27.6, "vibrational_free_energy_meV_per_atom": {"50 K": 27, "100 K": 23, "200 K": 2, "298 K": -31, "600 K": -173, "1000 K": -422}, "vibrational_entropy_J_per_K_mol_atoms": {"50 K": 3.9, "100 K": 12.8, "200 K": 26.8, "298 K": 36.1, "600 K": 53.1, "1000 K": 65.7}, "isochoric_heat_capacity_J_per_K_mol_atoms": {"50 K": 8.3, "100 K": 17.2, "200 K": 22.5, "298 K": 23.8, "600 K": 24.6, "1000 K": 24.8}, "isochoric_specific_heat_at_298_K_J_per_g_K": 0.259, "mean_on_site_force_constant_N_per_m": {"Ho": 111, "Mn": 83, "Ga": 105, "Si": 112}, "rms_displacement_along_one_axis_at_298_K_Å": {"Ho": 0.081, "Mn": 0.086, "Ga": 0.082, "Si": 0.091}, "rms_displacement_along_one_axis_at_0_K_Å": {"Ho": 0.034, "Mn": 0.046, "Ga": 0.042, "Si": 0.053}, "rms_displacement_by_axis_at_298_K_Å": {"Ho": {"c": 0.078, "perpendicular to c": 0.083}, "Mn": {"c": 0.087, "perpendicular to c": 0.085}, "Ga": {"c": 0.078, "perpendicular to c": 0.084}, "Si": {"c": 0.077, "perpendicular to c": 0.098}}}, "structure": {"cell": {"a": 7.047, "c": 4.115}, "sites": [["Ho", "3f", 0.4166, 0, 0], ["Mn", "3g", 0.7693, 0, 0.5], ["Ga", "2d", "1/3", "2/3", 0.5], ["Si", "1a", 0, 0, 0]], "relaxed_in": "r²SCAN", "starting_structure": "a calculated one from the Materials Project"}, "ground_state": {"method": "r²SCAN", "program": "our DFT code", "energy_above_hull_meV_per_atom": 26, "magnetic_order_without_4f_moments": "antiferromagnetic"}, "notes_on_the_results": {"notes": ["The zone's boundary is listed only where a wave doubles the cell. The softest mode there has 78% of its kinetic energy on Ho and 12% on Ga, and moves the atoms mostly perpendicular to c.", "The forces are those of its calculated antiferromagnetic order at 0 K.", "The remaining notes are on the crystal's structure and ground state.", "The crystal lies 26 meV per atom above another structure of this formula, one from the Materials Project in space group P-6.", "A non-collinear magnetic order, of which none was calculated, is likely to be lower.", "In its magnetic order, a distortion strains the crystal by up to 0.6% and shifts atoms by up to 0.03 Å, which is averaged out in the structure that is given."]}, "run_times": {"this_property": ["Our DFT code, r²SCAN single point, 203 runs (spin-polarised): from 40 s (18 atoms, 192 k-points) to 18 min (72 atoms, 48 k-points) on 16 vCPUs, summing to 16 h.", "phonopy, phonon spectrum and thermal properties from given force constants (9 atoms): 2 s on 4 vCPUs (Intel Xeon).", "phonopy, phonon density of states from given force constants (9 atoms): 2 s on 4 vCPUs (Intel Xeon).", "phonopy, phonon dispersion from given force constants (9 atoms): 2 s on 4 vCPUs (Intel Xeon).", "Together these used 258 vCPU-hours."]}}